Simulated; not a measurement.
{"formula": "Cr3TeBr7", "space_group": "P3m1", "property": "orbital make-up of the electronic states", "method": {"name": "r²SCAN+U+rVV10 (U = 1 eV on Cr), with Löwdin's projections of the states", "program": "our DFT code", "known_error": "In our tests on eleven compounds of Cr to Ni, VASP's U, which acts on other orbitals than our DFT code's, gave the d states 1 to 9 points more of the valence edge, in one made the lowest empty state another band's, and moved the d states' centre up by up to 0.4 eV and the anion's p down by up to 0.6 in the five where those were compared, while another choice of orbitals often changes a share by 10 to 60% of itself."}, "notes": ["Our DFT code projects the states on free atoms' orbitals, made orthogonal by Löwdin's method, and our own script averages over energy, so counts and shares are approximate.", "A shell's centre is the mean energy of the middle 80% of its filled states, over all its element's atoms, and its marks are the means around their 10% and 90% points. Its count includes its share of the bonds, so a formally empty shell has one too.", "Energies are from the valence-band top, and states are counted down to −17 eV. A shell may have gaps between its marks, so its centre is a mean and needn't be a level. Weight in a distant band can pull a mark far out, and the centre too.", "The U lowers the filled states of the shell that it acts on and raises the empty ones, so these figures depend on its size.", "The shares of the highest filled and the lowest empty state are means over any states that are degenerate with them. Those within 0.3 eV can differ, since a flatter band nearby can outweigh that state.", "The rest of the states lies in shells that aren't named, such as most elements' outer s, or in no orbital, as between the atoms. Most metals' empty p shells aren't projected on, so their neighbours' counts and shares take in part of that weight.", "These states are calculated without spin–orbit coupling, which would split Br 4p and Te 5p.", "The remaining notes are on the crystal's structure and ground state.", "In our tests on five chlorides and bromides, the gap in r²SCAN with a U was up to 1.5 eV too narrow.", "With spin–orbit coupling a gap in r²SCAN+U+rVV10 is usually too narrow, so it needn't be nearer the real one than the gap without.", "r²SCAN+U+rVV10 can choose the wrong magnetic order, or give one to a crystal that really has none."], "caution": "The crystal's structure or ground state is in some doubt; see the notes after the results.", "values": {"filled_shells": {"Cr 3d": {"electrons_per_atom": 4.6, "centre_eV": -2.15, "lower_mark_eV": -4.1, "upper_mark_eV": -0.7}, "Te 5s": {"electrons_per_atom": 1.8, "centre_eV": -10.02, "lower_mark_eV": -10.4, "upper_mark_eV": -6.9}, "Te 5p": {"electrons_per_atom": 4.2, "centre_eV": -1.37, "lower_mark_eV": -3.8, "upper_mark_eV": -0.2}, "Br 4p": {"electrons_per_atom": 5.4, "centre_eV": -2.39, "lower_mark_eV": -4.1, "upper_mark_eV": -0.6}}, "shares_within_0.3_eV_of_the_valence_band_top_percent": {"Br 4p": 52, "Te 5p": 26, "Cr 3d": 19, "Te 5s": 2, "the rest": 2}, "shares_within_0.3_eV_of_the_conduction_band_bottom_percent": {"Cr 3d": 54, "Br 4p": 25, "Te 5p": 16, "the rest": 5}, "shares_of_the_highest_filled_state_percent": {"Br 4p": 51, "Te 5p": 31, "Cr 3d": 15, "Te 5s": 2, "the rest": 1}, "shares_of_the_lowest_empty_state_percent": {"Cr 3d": 56, "Br 4p": 20, "Te 5p": 18, "the rest": 6}}, "structure": {"cell": {"a": 7.404, "c": 6.201}, "sites": [["Cr", "3d", 0.1677, 0.8323, 0], ["Te", "1a", 0, 0, 0.2597], ["Br", "1b", "1/3", "2/3", 0.7473], ["Br", "3d", 0.4941, 0.5059, 0.2276], ["Br", "3d", 0.8386, 0.1614, 0.7757]], "relaxed_in": "r²SCAN+U+rVV10 (U = 1 eV on Cr)", "starting_structure": "a calculated one, made by putting other elements into a structure from the Materials Project or the Crystallography Open Database and relaxing it with the learned potential PET-OMat"}, "ground_state": {"method": "r²SCAN+U+rVV10", "program": "our DFT code", "energy_above_hull_meV_per_atom": 9, "magnetic_order": "antiferromagnetic"}, "notes_on_the_results": {"notes": ["The remaining notes are on the crystal's structure and ground state.", "In its magnetic order, a distortion strains the crystal by up to 0.3% and shifts atoms by up to 0.01 Å, which is averaged out in the structure that is given."]}, "run_times": {"this_property": ["Our DFT code, r²SCAN+U+rVV10 single point with density of states (22 atoms, 48 k-points, 360-point k-mesh for the density of states, spin-polarised): 4.4 min on 16 vCPUs (Intel Xeon)."]}}